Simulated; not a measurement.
{"formula": "MgGa2SnO6", "space_group": "R3", "property": "relaxed structure and formation energy", "method": {"name": "r²SCAN", "program": "dft", "known_error": "On oxides and halides in our tests, it missed measured formation enthalpies by 0.07 eV per atom and volumes by 1% on average. Its competing phases and elements may have used one too. Put on one zero, their energies agreed within 0.13 meV per atom in nine of ten, but about one magnetic run in fifty ended in another state."}, "notes": ["A learned potential took the relaxation's first steps, and DFT finished it. No distortion of lower symmetry was looked for, except any that an order of spins or orbitals brings, so the crystal may be unstable against one.", "The values with spin–orbit coupling rest on a further run, with no atom moved. All the others leave it out.", "The hull is built from a list of measured and predicted phases of these elements, in the same method. Most of those were relaxed by a learned potential and then loosely by DFT, which in a few left the potential's cell as it was.", "A label such as Ga1 counts that element's sites, in the structure's order.", "Our list of phases has no other structure of this formula, so none was compared.", "The gap in r²SCAN is typically 20 to 30% too narrow, by our tests."], "structure": {"cell": {"a": 5.12, "c": 13.753}, "sites": [["Mg", "3a", 0, 0, 0], ["Ga", "3a", 0, 0, 0.2129], ["Ga", "3a", 0, 0, 0.7105], ["Sn", "3a", 0, 0, 0.5014], ["O", "9b", 0.0378, 0.3553, 0.7733], ["O", "9b", 0.0427, 0.6855, 0.2727]], "relaxed_in": "r²SCAN", "before_relaxation": {"source": "a calculated one from the Alexandria database", "space_group": "R3", "cell": {"a": 5.192, "c": 13.94}, "sites": [["Mg", "3a", 0, 0, 0], ["Ga", "3a", 0, 0, 0.2138], ["Ga", "3a", 0, 0, 0.7113], ["Sn", "3a", 0, 0, 0.5016], ["O", "9b", 0.0379, 0.3565, 0.7729], ["O", "9b", 0.0417, 0.6843, 0.2726]]}}, "values": {"formation_energy_eV_per_atom": -2.176, "energy_above_hull_meV_per_atom": 59, "cohesive_energy_eV_per_atom": 4.95, "band_gap_eV": 3.28, "gap_is_direct": false, "least_direct_gap_eV": 3.46, "density_g_per_cm3": 6.04, "volume_Å3_per_atom": 10.41, "magnetic_order": "none", "formation_energy_with_spin_orbit_eV_per_atom": -2.174, "band_gap_with_spin_orbit_eV": 3.28, "least_direct_gap_with_spin_orbit_eV": 3.46, "dimensions_of_bonding": 3, "is_polar": true, "nearest_neighbours_Å": {"Ga–O": 1.91, "Sn–O": 2.03, "Mg–O": 2.04}, "neighbours": {"Mg": "6 O (3 at 2.04 and 3 at 2.14 Å) [MgO₆ octahedron, angles 78 to 105°]", "Ga1": "6 O (3 at 1.91 and 3 at 2.13 Å)", "Ga2": "6 O (3 at 1.93 and 3 at 2.11 Å) [GaO₆ octahedron, angles 79 to 102°]", "Sn": "6 O (3 at 2.03 and 3 at 2.11 Å) [SnO₆ octahedron, angles 78 to 104°]", "O1": "2 Ga at 1.93 and 2.13 Å, 1 Sn at 2.03 Å and 1 Mg at 2.14 Å", "O2": "2 Ga at 1.91 and 2.11 Å, 1 Mg at 2.04 Å and 1 Sn at 2.11 Å"}, "shortest_distances_of_other_pairs_Å": {"Ga–Sn": 2.87, "Mg–Ga": 2.93, "Ga–Ga": 3.72, "Mg–Sn": 3.73}, "lowest_mixture_of_other_formulas": [{"formula": "MgGa2O4", "space_group": "P4_122", "share_of_atoms": 0.7, "formation_energy_eV_per_atom": -2.393, "structure_is_from": "OQMD"}, {"formula": "SnO2", "space_group": "P4_2/mnm", "share_of_atoms": 0.3, "formation_energy_eV_per_atom": -1.869, "structure_is_from": "the Materials Project"}], "energy_above_that_mixture_meV_per_atom": 59}, "notes_on_the_results": {"notes": ["Through its 6 O, Mg shares a face with 1 Ga, edges with 3 Ga, and corners with 3 Ga and 6 Sn. Through its 6 O, Ga1 shares a face with 1 Mg, edges with 3 Sn, and corners with 3 Mg and 6 Ga (Ga–O–Ga 135°). Through its 6 O, Ga2 shares a face with 1 Sn, edges with 3 Mg, and corners with 6 Ga (Ga–O–Ga 135°) and 3 Sn. Through its 6 O, Sn shares a face with 1 Ga, edges with 3 Ga, and corners with 6 Mg and 3 Ga.", "The formation energy is relative to hcp Mg, α-Ga, grey Sn and O₂ molecules.", "No moments survive from a start with parallel spins.", "The band gap is indirect, from a point near k = (0.17, 0.17, 0) to Γ. The least direct gap lies at Γ. Here k is in the reciprocal axes of the conventional cell."]}, "run_times": {"relaxation_and_ground_state": ["The learned potential PET-MAD, first guess at the structure, which DFT may not use (10 atoms): 19 s on 4 vCPUs (AMD EPYC).", "r²SCAN single point, 3 runs (10 atoms): from 8 s (4×4×4 k-mesh) to 16 s (432 k-points) on 4 vCPUs (AMD EPYC), summing to 36 s.", "r²SCAN relaxation (10 atoms, 98 k-points, 4 steps): 8 s on 4 vCPUs (AMD EPYC).", "r²SCAN single point with band energies, 2 runs (10 atoms, 98 k-points): 8 s (bands at 32 k-points) and 12 s (bands at 91 k-points) on 4 vCPUs (AMD EPYC).", "r²SCAN+SOC single point with band energies (10 atoms, 4×4×4 k-mesh, bands at 10 k-points): 14 s on 4 vCPUs (AMD EPYC).", "Together these used 6.5 vCPU-minutes."]}}